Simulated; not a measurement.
{"formula": "HfAu2Zn", "space_group": "Fm-3m", "property": "optical response and colour of a metal", "method": {"name": "r²SCAN", "program": "dft", "known_error": "In our tests on 21 metals, its reflectance near 633 nm missed the measured one by 4 percentage points in the median, but by 19 to 28 in copper, TiN and AuAl₂, and in an earlier test by 38 in VN."}, "notes": ["The spectrum is that of independent particles, without local fields or spin–orbit coupling. The free electrons' damping isn't calculated, but taken as 0.1 eV. The transitions between bands are smeared by 0.1 eV, and their lifetimes, which would smooth peaks and dips, are left out.", "A reflectance is a flat surface's at normal incidence, and the colour is that of its mirror reflection in daylight. They and ε are means over polarisations. The film is free-standing and has that mean ε, and the sunlight is AM1.5G. The sphere is far smaller than the wavelength, and a value for a range is a mean over photon energy. The dip is the lowest clear local minimum from 390 to 750 nm, and its place is only rough.", "r²SCAN puts the filled d bands of Au too high, so any transitions from them begin too low, in a true metal by some tenths of an eV.", "The lowest plasmon is taken as the first energy at which ε₁ rises through zero with an ε₂ under 2, or under 5 if that zero is sharp. The strongest peak of energy loss can lie far higher. Over 8 eV ε₁ often grazes zero, so the plasmon can be many eV wide, and another zero could have counted. Its energy hasn't been tested against measurement."], "structure": {"cell": {"a": 6.538}, "sites": [["Hf", "4a", 0, 0, 0], ["Au", "8c", 0.25, 0.25, 0.25], ["Zn", "4b", 0.5, 0.5, 0.5]], "relaxed_in": "r²SCAN", "starting_structure": "a calculated one from the Materials Project"}, "values": {"unscreened_plasma_energy_of_free_electrons_eV": 6.15, "lowest_plasmon_eV": 12.53, "interband_onset_eV": null, "reflectance_percent": {"450 nm": 45, "550 nm": 52, "633 nm": 46, "650 nm": 51}, "permittivity_at_633_nm": {"ε1": -1.5, "ε2": 10}, "dip_in_reflectance": {"wavelength_nm": 610, "reflectance_percent": 43}, "interband_ε2": {"0.5 eV": 25, "0.75 eV": 31, "1 eV": 29, "1.25 eV": 24, "1.5 eV": 20, "2 eV": 10, "3 eV": 12, "5 eV": 9.7}, "plasmonic_quality_−ε1/ε2_at_633_nm": 0.15, "colour_CIELAB": {"L*": 75, "a*": -4, "b*": 4, "C*": 6}, "sunlight_absorbed_by_an_opaque_piece_percent": 39, "daylight_through_a_10_nm_film_percent": 32, "absorption_of_a_small_sphere_in_water_um2_per_um3": {"400 to 700 nm": 20, "700 to 1350 nm": 5.6}, "mean_interband_ε2_from_800_to_2500_nm": 27}, "ground_state": {"method": "r²SCAN", "program": "dft", "energy_above_hull_meV_per_atom": 10, "magnetic_order": "none"}, "notes_on_the_results": {"notes": ["The mean ε₁ first rises through zero at 1.99 eV, but with an ε₂ of 11 that is too damped to count as a plasmon. The lowest zero that is sharp, or has little loss, is the plasmon at 12.53 eV.", "Up to 8 eV, the mean ε₂ of the transitions between bands has local peaks of 31 at 0.8 eV, 16 at 2.2 eV and 10 at 5.3 eV. It is already over 1 at 0.3 eV, the lowest energy that is looked at, so no onset is given. A clear window, in which it stays under 1 just above the plasmon, is looked for only where the plasmon lies under 5 eV.", "Between 0.5 and 5 eV, a small sphere of it in water absorbs with its most prominent peak at 4.45 eV, where its cross-section for each volume is 48 μm² per μm³ and ε is 0.44 + 7.9i. The sphere's plasmon needs ε₁ near −3.5 and a small ε₂."]}, "run_times": {"this_property": ["r²SCAN single point with independent-particle optics (4 atoms, 1,024 k-points, 66 bands, k·p interpolation between the k-points): 25 s on 4 vCPUs (AMD EPYC)."]}}